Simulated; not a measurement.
{"formula": "Sr8RhAu2In", "space_group": "P2/m", "property": "orbital make-up of the electronic states", "method": {"name": "r²SCAN, with Löwdin's projections of the states", "program": "our DFT code", "known_error": "In our tests on 61 crystals, our DFT code and VASP agreed within 0.05 eV on a centre and 1 point on a share nine times in ten, but another choice of orbitals often changes a share by 10 to 60% of itself, and typically moves a centre by 0.1 eV, or by 0.3 for an early metal's d and 0.7 for a metal's p."}, "notes": ["Our DFT code projects the states on free atoms' orbitals, made orthogonal by Löwdin's method, and our own script averages over energy, so counts and shares are approximate.", "A shell's centre is the mean energy of the middle 80% of its filled states, over all its element's atoms, and its marks are the means around their 10% and 90% points. Its count includes its share of the bonds, so a formally empty shell has one too.", "Energies are from the Fermi level, and states are counted down to −12 eV, or −17 for In 5s and In 5p. A shell may have gaps between its marks, so its centre is a mean and needn't be a level. Weight in a distant band can pull a mark far out, and the centre too.", "Densities of states are of both spins, and are converged to about 5%, except beside narrow peaks and in dips. Those at the Fermi level are averaged over about 0.1 eV, so beside a steep edge they take in its tail.", "The rest of the states lies in shells that aren't named, such as most elements' outer s, or in no orbital, as between the atoms. Most metals' empty p shells aren't projected on, so their neighbours' counts and shares take in part of that weight.", "The empty d shell of Sr is projected on for the shares, and not for the counts.", "The d shell of Sr is wide enough to take in part of the neighbours' states, so its weight at the Fermi level can be too high.", "These states are calculated without spin–orbit coupling, which would split Au 5d and In 5p."], "structure": {"cell": {"a": 7.269, "b": 9.459, "c": 7.395, "beta": 91.54}, "sites": [["Sr", "2m", 0.2576, 0, 0.6861], ["Sr", "2n", 0.2795, 0.5, 0.658], ["Sr", "4o", 0.2239, 0.2219, 0.1701], ["Rh", "1a", 0, 0, 0], ["Au", "2l", 0.5, 0.2424, 0.5], ["In", "1b", 0, 0.5, 0]], "relaxed_in": "r²SCAN", "starting_structure": "a calculated one from the Alexandria database"}, "values": {"filled_shells": {"Rh 4d": {"electrons_per_atom": 9.2, "centre_eV": -1.66, "lower_mark_eV": -1.8, "upper_mark_eV": -1.4}, "Au 5d": {"electrons_per_atom": 9.9, "centre_eV": -4.85, "lower_mark_eV": -4.9, "upper_mark_eV": -4.7}, "In 5s": {"electrons_per_atom": 1.8, "centre_eV": -5.26, "lower_mark_eV": -5.6, "upper_mark_eV": -2.5}, "In 5p": {"electrons_per_atom": 3.3, "centre_eV": -1.01, "lower_mark_eV": -1.8, "upper_mark_eV": -0.2}}, "states_at_the_fermi_level_per_eV_per_atom": 0.68, "mean_states_per_eV_per_atom_in_ranges_from_the_fermi_level": {"−1.5 to 0 eV": 0.64, "−0.3 to 0 eV": 0.57, "0 to 0.3 eV": 0.84, "0 to 1.5 eV": 0.99}, "shares_at_the_fermi_level_percent": {"Sr 4d": 52, "In 5p": 15, "Rh 4d": 2, "In 5s": 1, "the rest": 30}, "states_at_the_fermi_level_per_eV_per_atom_of_its_element": {"Sr 4d": 0.53, "Rh 4d": 0.17, "Au 5d": 0.016, "In 5s": 0.062, "In 5p": 1.22}}, "ground_state": {"method": "r²SCAN", "program": "our DFT code", "energy_above_hull_meV_per_atom": 84, "magnetic_order": "none"}, "notes_on_the_results": {"notes": ["Within 1.5 eV of the Fermi level the density of states, per eV and atom and averaged over about 0.1 eV, is highest (1.39) at +1.30 eV. Within 1.5 eV of the Fermi level it is lowest (0.40) at −0.65 eV."]}, "run_times": {"this_property": ["Our DFT code, r²SCAN single point with density of states, 2 runs (12 atoms, 100 k-points, 567-point k-mesh for the density of states): 59 to 78 s each on 16 vCPUs (AMD EPYC).", "Of these, the runs added for the analysis of the shells (methods run: r²SCAN) used 21 vCPU-minutes.", "Of these, the runs added for the analysis of the Fermi level (methods run: r²SCAN) used 16 vCPU-minutes.", "A calculation may also rest on runs that weren't added for it."]}}